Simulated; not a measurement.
{"formula": "Al2SnO4F2", "space_group": "Pnma", "property": "Mössbauer parameters", "of": {"nucleus": "119Sn"}, "method": {"name": "r²SCAN", "program": "dft", "known_error": "In our tests its isomer shifts missed 27 measured ones by 0.12 mm/s on average, and its splittings were typically a quarter off, and too large for tin(II)."}, "notes": ["The parameters are for atoms at rest. Velocities are for the γ ray of 23.87 keV. The splitting has the sign of eQVzz, for the excited level's tabulated quadrupole moment Q of −132 mb (Stone, IAEA, INDC(NDS)-0833, 2021).", "The isomer shift is against CaSnO₃ or SnO₂, from the density at the nucleus by a straight line that is fitted to the measured shifts of 27 sites. How well it ranks similar crystals hasn't been tested.", "Spin–orbit coupling is left out, which can move the gradients at and beside Sn. In our tests it moved some heavy elements' by next to nothing, and Bi's in Bi₂Se₃ by over half.", "The remaining notes are on the crystal's structure and ground state.", "The gap in r²SCAN is typically 20 to 30% too narrow, by our tests."], "values": {"sites": {"Sn": {"isomer_shift_mm_per_s": 0.39, "quadrupole_splitting_mm_per_s": 0.52, "Vzz_1e21_V_per_m2": -6.21, "asymmetry": 0.17, "Vzz_axis": "towards a neighbouring O"}}}, "structure": {"cell": {"a": 9.38, "b": 8.683, "c": 4.948}, "sites": [["Al", "8d", 0.1293, 0.0812, 0.0737], ["Sn", "4c", 0.4385, 0.25, 0.9156], ["O", "4c", 0.0401, 0.25, 0.2464], ["O", "4c", 0.2309, 0.25, 0.9363], ["O", "8d", 0.0089, 0.5708, 0.2042], ["F", "8d", 0.2464, 0.5492, 0.8643]], "relaxed_in": "r²SCAN", "starting_structure": "a calculated one from the Open Quantum Materials Database"}, "ground_state": {"method": "r²SCAN", "program": "dft", "energy_above_hull_meV_per_atom": 72, "magnetic_order": "none"}, "notes_on_the_results": {"notes": ["By Löwdin's projections, Sn's valence shell holds 0.80 s and 1.36 p electrons, of which the p orbital along the axis of Vzz holds 0.47 electrons, and the two across it 0.44 each on average. These counts move charge from anions to cations, so they compare only between sites with like neighbours, and to about 0.03 electron. In our tests an imbalance of under 0.2 electron followed the gradient poorly. In a few test crystals an s electron was worth about +3.6 mm/s of shift, and a p electron −0.4."]}, "run_times": {"this_property": ["r²SCAN single point with electric field gradients (36 atoms, 108 k-points): 9 s on 16 vCPUs (AMD EPYC).", "r²SCAN single point (36 atoms, 108 k-points): 14 s on 16 vCPUs (AMD EPYC).", "Together these used 6.1 vCPU-minutes."]}}